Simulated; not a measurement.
{"formula": "Rb3K2AuBi2", "space_group": "R-3m", "property": "Mössbauer parameters", "of": {"nucleus": "197Au"}, "method": {"name": "r²SCAN+rVV10", "program": "dft", "known_error": "Those of linear gold(I) were 11 to 38% too small, and those of square-planar gold(III) up to 1.9 mm/s off, most of all where the measured one is near zero."}, "notes": ["Spin–orbit coupling is left out, which can move the gradients at and beside Au and Bi. In our tests it moved some heavy elements' by next to nothing, and Bi's in Bi₂Se₃ by over half.", "The line was fitted to shifts from −1.47 to +2.45 mm/s, so one outside that range may be further off.", "The remaining notes are on the crystal's structure and ground state.", "The ground state's two gaps alone don't show whether spin–orbit coupling has inverted the bands.", "Without spin–orbit coupling, the gap in r²SCAN+rVV10 of a compound of Pb, Bi or Po can be far wider than the real one, as it is in PbTe and Bi₂Te₃.", "With spin–orbit coupling a gap in r²SCAN+rVV10 is usually too narrow, unless the bands are inverted, so it needn't be nearer the real one than the gap without."], "structure": {"cell": {"a": 6.095, "c": 29.401}, "sites": [["Rb", "3a", 0, 0, 0], ["Rb", "6c", 0, 0, 0.1366], ["K", "6c", 0, 0, 0.2835], ["Au", "3b", 0, 0, 0.5], ["Bi", "6c", 0, 0, 0.407]], "relaxed_in": "r²SCAN+rVV10", "starting_structure": "a guess, made by putting other elements into another crystal's structure, and relaxing or resizing it with learned potentials"}, "values": {"sites": {"Au": {"isomer_shift_mm_per_s": null, "quadrupole_splitting_mm_per_s": -4.78, "Vzz_1e21_V_per_m2": -45.1, "asymmetry": 0, "Vzz_axis": "along c (towards a neighbouring Bi)"}}}, "ground_state": {"method": "r²SCAN+rVV10", "program": "dft", "energy_above_hull_meV_per_atom": 0, "magnetic_order": "none"}, "notes_on_the_results": {"notes": ["The parameters are for atoms at rest. Velocities are for the γ ray of 77.3 keV. The splitting has the sign of eQVzz, for the ground level's tabulated quadrupole moment Q of +547 mb (Stone, IAEA, INDC(NDS)-0833, 2021).", "At Au the isomer shift comes out as +4.12 mm/s.", "By Löwdin's projections in the DFT code, Au's d orbitals hold 9.81 electrons, and dxy + dx²−y² − (dxz + dyz)/2 − dz² is +0.14, with z along the axis of Vzz. These counts move charge from anions to cations, so they compare only between sites with like neighbours, and to about 0.03 electron. A positive imbalance makes Vzz more positive, but uneven p orbitals, which aren't counted, often outweigh it.", "The isomer shift is against a source in Pt, from the density at the nucleus by a straight line that is fitted to the measured shifts of 12 sites. It misses those by nearly a fifth of their range, so the shift isn't given as a value."]}, "run_times": {"this_property": ["r²SCAN+rVV10 single point with electric field gradients (8 atoms, 108 k-points): 23 s on 4 vCPUs (Intel Xeon).", "r²SCAN+rVV10 single point (8 atoms, 108 k-points): 23 s on 4 vCPUs (Intel Xeon).", "Together these used 3.1 vCPU-minutes."]}}